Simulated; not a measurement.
{"subject": "Diffusion of one Al adatom at an A step (with a square microfacet) of Os(0001)", "series": ["Adatoms at an A step (with a square microfacet) of Os(0001), in which the adatom changes", "Al adatoms at an A step (with a square microfacet) of metals' close-packed faces, in which the substrate's metal changes"], "substrate": "The cell has Os₁₀₈ and one adatom, in 8.19 × 19.40 Å at 90°, and is 24.6 Å high. It was cut from the hcp crystal (a = 2.731 Å in r²SCAN+rVV10, and r²SCAN+rVV10's c/a of 1.578), with close-packed rows along x, and its lowest 54 atoms are held. The slab is the vicinal (1 0 -1 8) face, whose straight steps have no kinks and lie only four or five rows apart. The clean slab was relaxed in each semilocal method, also from one random shake, which found nothing lower by over 0.02 eV. No other reconstruction was tried, whatever the real face does.", "method": {"r²SCAN+rVV10": "Plane-wave PAW in the DFT code, with a cutoff of 570 eV (the middle of a smooth one), 4 × 2 k-points shifted off Γ, Gaussian smearing of 0.15 eV extrapolated to zero, and a dipole correction. Sites and saddles were run without spin, unless a test of each found a lower magnetic state. Each site and saddle is converged to 0.03 eV/Å on DFT's own forces, and each saddle's DFT curvature along its path is negative or nearly zero, unless a doubt says otherwise. Forces had an SCF tolerance of 1e-6 eV an atom, which is looser than the default. Each energy had the default, and the program's search for lower electronic states.", "PBEsol": "Converged in the same way at its own lattice constant (-0.1%), with a cutoff of 420 eV. Its points began at r²SCAN+rVV10's, and it had no search of its own for other sites or paths.", "RPBE": "Converged in the same way at its own lattice constant (+1.2%), with a cutoff of 420 eV. Its points began at r²SCAN+rVV10's, and it had no search of its own for other sites or paths.", "search": "The learned potential PET-MAD-S v1.6.0, corrected to this case's 27 r²SCAN+rVV10 points, proposed the structures. From 18 unlike places it found 11 sites and traced 4 paths between sites, and 3 exchanges with one surface atom, of which DFT followed the lowest if it came within about 0.6 eV of the hops. Every energy here is DFT's, but which sites a saddle joins, and the stability of each point in other directions, rest on that corrected potential. An exchange that DFT didn't follow can still end far below the adatom's lowest site.", "left_out": "The energies have no zero-point or thermal part, and no spin–orbit coupling. The cell is neutral, and the surface has no defects but those named."}, "known_errors": ["Against 5 measured barriers along steps, r²SCAN+rVV10's median error is 35% (0.27 eV), and against 10 measured Ehrlich–Schwoebel barriers it is 0.15 eV (120% of their mean size), with 0.68 eV the worst. PBEsol's are 39% and 136%, and RPBE's 30% and 98%. Always guessing the median measured value would err by 18% and 0.05 eV (44%), so both miss our marks. It was noticed afterwards that one measured descent probably counts from a trap at the step's brink. Counted so, r²SCAN+rVV10's median error falls to 0.10 eV (85%), which still misses. Real steps have kinks, at which descent can be easier. On flat faces, mostly of metals, r²SCAN+rVV10's barriers have a median error of 26% against 87 measurements, which misses our mark of 20%.", "Against 26 measured adsorption energies of metal atoms, nearly all on metals, r²SCAN+rVV10's median error is 26% (0.53 eV; always guessing the measured median gives 15%), and it binds too strongly in 21. That misses our mark of 10%.", "A harder search from other starts, begun on another potential, was made for 7 random cases of this sort (1 slower one had not ended, and may do worse). It changed none of 27 barriers by over 0.03 eV, and 1 more had a value in only one of the searches. Rearranged structures are only met by chance, and it met one over 0.1 eV below the usual search's lowest in none of those cases.", "In 4 random cases at steps, one more layer with a finer k-mesh and more vacuum changed barriers by a mean of 0.02 eV (4% of their mean size) and at most 0.05 eV, and adsorption energies by a mean of 0.01 eV (1% or less of their mean size) and at most 0.01 eV. It changed one case's Ehrlich–Schwoebel barriers by more, from +0.09 to -0.06 eV by a hop, and from -0.07 to -0.16 by exchange. Wider terraces weren't tried. "], "meanings": "An adsorption energy is from the clean slab and the free atom, and is negative where the atom binds. The terrace's hop runs along the step, between the first and second rows behind the edge's own. A barrier for descending counts from the lowest site at the brink, or from the terrace's if the brink has none. An Ehrlich–Schwoebel barrier is the descent's saddle less that of the terrace's hop. In an exchange the adatom takes the place of an atom of the edge, and pushes it out to the step's foot. Exchange on the terrace and along the foot isn't covered, though on some (100) faces it is the terrace's easier move.", "energies_eV": {"barrier for hopping on the terrace": {"r²SCAN+rVV10": 0.217, "PBEsol": 0.192, "RPBE": 0.179}, "barrier for hopping along the step's foot": {"r²SCAN+rVV10": 0.852, "PBEsol": 0.813, "RPBE": 0.778}, "barrier for descending by a hop": {"r²SCAN+rVV10": 0.151, "PBEsol": 0.164, "RPBE": 0.107}, "Ehrlich–Schwoebel barrier, by a hop": {"r²SCAN+rVV10": 0.06, "PBEsol": 0.085, "RPBE": 0.025}, "adsorption energy at the step's foot": {"r²SCAN+rVV10": -5.842, "PBEsol": -5.792, "RPBE": -4.917}}, "agreement_between_methods": ["The barrier for hopping along the step's foot spans 0.074 eV among these 3 methods, or 9% of their mean size.", "The adsorption energy at the step's foot spans 0.925 eV among these 3 methods, or 17% of their mean size.", "They agree on the sign of each energy that more than one of them gives."], "rates_per_second": {"about": "At 25, 100, 250 and 400 °C, for crossing one copy of that saddle from the site that its barrier counts from, by transition-state theory with no tunnelling or recrossing. Every method takes r²SCAN+rVV10's prefactors, which treat the adatom alone, on a held slab, as a quantum harmonic oscillator. The prefactors haven't been checked against measurements, and an error of 0.1 eV in a barrier changes a rate 49-fold at 25 °C and 5.6-fold at 400 °C.", "hopping on the terrace": {"prefactor": "4.1e12, 4.1e12, 4.1e12, 4.1e12 (from vibrations of 5.1, 5.2 and 9.5 THz at the site, and 6.7 and 9.2 THz across the saddle)", "r²SCAN+rVV10": "8.9e8, 4.8e9, 3.3e10, 9.7e10", "PBEsol": "2.4e9, 1.1e10, 5.8e10, 1.5e11", "RPBE": "3.9e9, 1.6e10, 7.7e10, 1.9e11", "fastest_over_slowest": "4.4, 3.3, 2.3, 1.9"}, "hopping along the step's foot": {"prefactor": "7.5e12, 7.4e12, 7.3e12, 7.3e12 (from vibrations of 6.3, 6.6 and 8.8 THz at the site, and 5.2 and 9.7 THz across the saddle)", "r²SCAN+rVV10": "3.0e-2, 2.3e1, 4.5e4, 3.0e6", "PBEsol": "1.4e-1, 7.8e1, 1.1e5, 6.0e6", "RPBE": "5.3e-1, 2.3e2, 2.3e5, 1.1e7", "fastest_over_slowest": "18, 10, 5.2, 3.6"}, "descending by a hop": {"prefactor": "4.1e12, 4.1e12, 4.0e12, 4.0e12 (from vibrations of 4.9, 5.0 and 9.8 THz at the site, and 6.2 and 9.6 THz across the saddle)", "note": "The barrier is under 3 kT from 250 °C in RPBE, and from 400 °C in r²SCAN+rVV10 and PBEsol. The motion is then no longer by separate hops, and the rate is only a scale.", "r²SCAN+rVV10": "1.1e10, 3.7e10, 1.4e11, 3.0e11", "PBEsol": "6.9e9, 2.5e10, 1.1e11, 2.4e11", "RPBE": "6.3e10, 1.5e11, 3.8e11, 6.4e11", "fastest_over_slowest": "9.2, 5.9, 3.5, 2.7"}}, "sites_and_saddles_in_r²SCAN+rVV10": {"terrace site": {"nearest_neighbours_A": "1 Os at 2.50, 2 Os at 2.51", "distance_beyond_the_edge's_row_A": -3.01, "height_over_the_edge's_row_A": 1.93, "most_displaced_atom_of_the_slab": "Os, by 0.08 Å", "adatom's_Bader_charge_e": 1.28, "adatom's_Hirshfeld_moment_muB": 0.01, "cell's_moment_muB": 1.11, "change_in_the_work_function_eV": -0.24, "atoms_around_the_adatom_A": "Al 0.00 0.00 0.00; Os 0.00 -1.21 -2.19; Os -1.42 1.24 -1.66; Os 1.42 1.24 -1.66; Os 0.00 3.44 -1.22; Os -2.75 -1.14 -2.21; Os 2.75 -1.14 -2.21; Os 0.00 0.87 -3.89"}, "saddle on the terrace": {"energy_over_the_terrace_site_eV": 0.217, "nearest_neighbours_A": "1 Os at 2.44, 1 Os at 2.45", "distance_beyond_the_edge's_row_A": -3.48, "height_over_the_edge's_row_A": 2.0, "most_displaced_atom_of_the_slab": "Os, by 0.10 Å", "adatom's_Bader_charge_e": 1.19, "adatom's_Hirshfeld_moment_muB": 0.05, "cell's_moment_muB": 1.17, "change_in_the_work_function_eV": -0.24, "adatom's_rough_share_of_the_motion_along_the_path": 0.98, "atoms_around_the_adatom_A": "Al 0.00 0.00 0.00; Os 0.87 -0.73 -2.16; Os -0.59 1.75 -1.62; Os -1.91 -0.67 -2.15; Os 2.20 1.69 -1.64; Os -0.53 -2.95 -2.70; Os -3.28 1.68 -1.65; Os 0.84 3.89 -1.18; Os 0.83 1.36 -3.87"}, "site at the brink": {"energy_over_the_terrace_site_eV": 0.126, "nearest_neighbours_A": "2 Os at 2.50, 1 Os at 2.51", "distance_beyond_the_edge's_row_A": -0.6, "height_over_the_edge's_row_A": 1.91, "most_displaced_atom_of_the_slab": "Os, by 0.12 Å", "adatom's_Bader_charge_e": 1.24, "adatom's_Hirshfeld_moment_muB": 0.0, "change_in_the_work_function_eV": -0.21, "atoms_around_the_adatom_A": "Al 0.00 0.00 0.00; Os 1.44 1.10 -1.72; Os -1.45 1.10 -1.72; Os 0.00 -1.22 -2.19; Os 2.74 -1.16 -2.22; Os -2.74 -1.16 -2.22; Os 0.00 0.83 -3.86"}, "saddle of the descent by a hop": {"energy_over_the_terrace_site_eV": 0.277, "nearest_neighbours_A": "2 Os at 2.44", "distance_beyond_the_edge's_row_A": 0.43, "height_over_the_edge's_row_A": 1.97, "most_displaced_atom_of_the_slab": "Os, by 0.07 Å", "adatom's_Bader_charge_e": 1.12, "adatom's_Hirshfeld_moment_muB": 0.0, "change_in_the_work_function_eV": -0.24, "adatom's_rough_share_of_the_motion_along_the_path": 0.98, "atoms_around_the_adatom_A": "Al 0.00 0.00 0.00; Os 1.42 0.02 -1.99; Os -1.42 0.02 -1.99; Os 0.00 -2.12 -2.48; Os 0.00 -0.15 -4.17; Os -2.73 -2.15 -2.51; Os 2.73 -2.16 -2.51"}, "site at the step's foot": {"nearest_neighbours_A": "2 Os at 2.57, 2 Os at 2.64, 1 Os at 2.73", "distance_beyond_the_edge's_row_A": 2.27, "height_over_the_edge's_row_A": -0.01, "most_displaced_atom_of_the_slab": "Os, by 0.07 Å", "adatom's_Bader_charge_e": 1.52, "adatom's_Hirshfeld_moment_muB": 0.0, "change_in_the_work_function_eV": -0.03, "atoms_around_the_adatom_A": "Al 0.00 0.00 0.00; Os 1.41 -0.07 -2.14; Os -1.41 -0.07 -2.14; Os -1.37 -2.21 -0.46; Os 1.37 -2.21 -0.46; Os 0.00 2.21 -1.59; Os 0.00 -2.39 -2.63; Os -2.75 2.22 -1.66; Os 2.75 2.22 -1.66; Os 0.00 1.17 -4.03"}, "saddle along the step's foot": {"energy_over_the_terrace_site_eV": -0.599, "nearest_neighbours_A": "1 Os at 2.43, 1 Os at 2.62, 2 Os at 2.86", "distance_beyond_the_edge's_row_A": 2.69, "height_over_the_edge's_row_A": 0.04, "most_displaced_atom_of_the_slab": "Os, by 0.16 Å", "adatom's_Bader_charge_e": 1.27, "adatom's_Hirshfeld_moment_muB": 0.0, "change_in_the_work_function_eV": -0.06, "adatom's_rough_share_of_the_motion_along_the_path": 0.98, "atoms_around_the_adatom_A": "Al 0.00 0.00 0.00; Os 0.00 -0.50 -2.38; Os 0.00 -2.55 -0.60; Os 1.36 1.80 -1.75; Os -1.36 1.80 -1.75; Os 2.73 -0.45 -2.25; Os -2.74 -0.45 -2.25; Os 2.74 -2.60 -0.62; Os -2.74 -2.60 -0.62; Os 1.36 -2.78 -2.77; Os -1.36 -2.78 -2.77"}}, "clean_surface": {"work_function_eV": {"r²SCAN+rVV10": 5.12, "PBEsol": 5.11, "RPBE": 4.85}}, "free_atom": {"moment_muB": {"r²SCAN+rVV10": 1.0, "PBEsol": 1.0, "RPBE": 1.0}}, "run_times": ["r²SCAN+rVV10 relaxation of a bulk metal in the DFT code (2 atoms): 18 s on 8 vCPUs (AMD EPYC).", "r²SCAN+rVV10 relaxation of a clean slab (108 atoms): 120 s on one H100.", "search for sites and paths on the learned potential PET-MAD-S v1.6.0 (109 atoms): 309 s on 8 vCPUs (Intel Xeon).", "r²SCAN+rVV10 single points that steer the search in the DFT code, 4 runs (109 atoms): 11 to 28 s each on one H100.", "search for sites and paths on the learned potential PET-MAD-S v1.6.0, corrected to the DFT points so far, 3 runs (109 atoms): 139 to 700 s each on 8 vCPUs (Intel Xeon).", "r²SCAN+rVV10 points that settle a minimum, and its search for lower states, in the DFT code, 3 runs (109 atoms): 97 to 211 s each on one H100.", "r²SCAN+rVV10 points that settle a saddle, and its search for lower states, in the DFT code, 3 runs (109 atoms): 105 to 287 s each on one H100.", "r²SCAN+rVV10 single point of a clean slab, with the search for lower states, in the DFT code (108 atoms): 113 s on one H100.", "r²SCAN+rVV10 states of a free atom in the DFT code (1 atoms): 332 s on 8 vCPUs (AMD EPYC).", "r²SCAN+rVV10 single points for the adatom's vibrations in the DFT code, 6 runs (109 atoms): 34 to 106 s each on one H100.", "PBEsol relaxation of a bulk metal in the DFT code (2 atoms): 9 s on 8 vCPUs (AMD EPYC).", "PBEsol relaxation of a clean slab, 2 runs (108 atoms): 11 to 28 s each on one H100.", "PBEsol single point of a clean slab, with the search for lower states, in the DFT code (108 atoms): 26 s on one H100.", "PBEsol states of a free atom in the DFT code (1 atoms): 65 s on 8 vCPUs (AMD EPYC).", "PBEsol points that settle a minimum, and its search for lower states, in the DFT code, 3 runs (109 atoms): 40 to 56 s each on one H100.", "PBEsol points that settle a saddle, and its search for lower states, in the DFT code, 3 runs (109 atoms): 45 to 49 s each on one H100.", "RPBE relaxation of a bulk metal in the DFT code (2 atoms): 9 s on 8 vCPUs (AMD EPYC).", "RPBE relaxation of a clean slab, 2 runs (108 atoms): 13 to 44 s each on one H100.", "RPBE single point of a clean slab, with the search for lower states, in the DFT code (108 atoms): 28 s on one H100.", "RPBE states of a free atom in the DFT code (1 atoms): 41 s on 8 vCPUs (AMD EPYC).", "RPBE points that settle a minimum, and its search for lower states, in the DFT code, 3 runs (109 atoms): 40 to 41 s each on one H100.", "RPBE points that settle a saddle, and its search for lower states, in the DFT code, 3 runs (109 atoms): 40 to 64 s each on one H100."]}